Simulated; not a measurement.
{"material": "amorphous Ga₈₉Al₁₁ oxide", "family": "amorphous oxide semiconductors", "design": {"base": "Ga", "second": "Al", "second_percent": 11, "third": null, "third_percent": 0, "fourth": null, "fourth_percent": 0}, "nominal_atomic_percent": {"Al": 4.4, "Ga": 35.6, "O": 60.0}, "method": "One cell of this glass, which learned potentials quenched from the melt and DFT then relaxed. One cell's values scatter about the glass's. Springs kept the hot anions from pairing. So fast a quench leaves more disorder than a real glass has, and the composition may really crystallise or unmix. VASP then calculated the cells in r²SCAN+rVV10 at one k-point, without spin. A cell counts as relaxed if no force is over 0.15 eV/Å. A learned potential proposes how the ions follow a strain or a field, and directions in which it slides are pinned. That can leave one cell's modulus a fifth too high. The moduli are Voigt's averages, an upper bound. Neighbours are counted within 1.32 times the cation's usual distance to its three nearest anions, and their means are over the cations. The mean bond length averages each kind of bond's median. The formation energy is from the elements' crystals and molecules, whose runs had their own cutoff and k-meshes, with no correction. The electrons' responses are plain r²SCAN's. The spectrum is of independent electrons on a finer mesh, with the empty bands raised by HSE06's shift. Tauc's line is fitted where α is 30,000 to 200,000 per cm, and no gap is given where it ends well below the cells' lowest transitions. The index is at 633 nm, from ε∞ in a finite field, with that spectrum's dispersion.", "check_against_measurements": {"summary": "Against measurements on dense films and bulk glasses of oxides and oxynitrides, this method's mean error, and its root-mean-square error in a change, were: density 1% low and 5% (45 cases); Young's modulus 18% low and 21% (29 cases); index 1% high and 3% (34 cases); dielectric constant κ 3% low and 37% (76 cases); Tauc gap 13% low and 23% (31 cases, and 1 with no value). Over amorphous materials of all sorts, they were 1% high and 2% for 50 bond lengths, and 1% high and 13% for 53 coordination numbers. No formation energy or thermal conductivity was compared.", "properties": {"density": {"bar": "met", "least_change_taken_as_resolved": "12%"}, "Young's modulus": {"bar": "missed, with an error in a change of 21% (23% among films), against a bar of 11% and 64% for predicting no change", "least_change_taken_as_resolved": "26%"}, "refractive index": {"bar": "missed, with an error in a change of 4.1% among films, against a bar of 3.5% and 19% for predicting no change", "least_change_taken_as_resolved": "7%"}, "dielectric constant κ": {"bar": "missed, with an error in a change of 37% (45% among films), against a bar of 15% and 90% for predicting no change", "least_change_taken_as_resolved": "57%"}, "mean bond length": {"bar": "missed, with an error in a change of 2.7% among films, against a bar of 2% and 22% for predicting no change", "least_change_taken_as_resolved": "4%"}, "mean coordination number": {"bar": "missed, with an error in a change of 13% (15% among films), against a bar of 10% and 69% for predicting no change", "least_change_taken_as_resolved": "17%"}}}, "atoms_in_the_cell": {"Al": 5, "Ga": 35, "O": 60}, "density_g_per_cm3": 5.059, "youngs_modulus_gpa": 123.312, "mean_coordination": 4.55, "mean_bond_length_angstrom": 1.878, "formation_energy_ev_per_atom": -2.152, "static_dielectric_constant": 13.046, "refractive_index": 1.873, "bulk_modulus_gpa": 117.576, "shear_modulus_gpa": 46.526, "electronic_dielectric_constant": 3.412, "hse06_gap_between_levels_at_gamma_ev": 3.314, "failures": [], "structure_from_the_learned_potential": {"cubic_cell_side_angstrom": 10.549, "positions_angstrom": {"Al": [[6.821, 7.94, 7.391], [1.855, 8.116, 2.48], [0.046, 1.923, 10.139], [6.251, 8.262, 4.079], [6.115, 6.108, 9.847]], "Ga": [[2.384, 3.424, 5.271], [2.781, 9.925, 5.367], [3.474, 5.768, 8.876], [2.813, 1.317, 8.313], [0.138, 1.386, 7.094], [5.239, 2.907, 9.071], [9.923, 9.67, 3.89], [4.996, 1.813, 5.86], [3.409, 6.57, 5.641], [8.965, 7.199, 9.586], [1.767, 0.291, 2.029], [7.626, 1.278, 3.174], [5.786, 4.841, 6.819], [0.638, 5.093, 10.535], [9.094, 7.34, 1.843], [7.626, 1.42, 0.065], [7.354, 4.779, 1.287], [3.655, 8.486, 0.411], [8.376, 4.636, 3.775], [2.79, 2.708, 0.924], [0.861, 4.902, 7.405], [4.819, 6.178, 2.468], [10.407, 2.265, 3.828], [8.497, 3.933, 9.084], [5.46, 10.148, 9.114], [2.216, 4.893, 2.942], [8.608, 5.783, 6.422], [2.592, 8.688, 8.094], [7.605, 10.303, 6.207], [0.401, 6.877, 4.801], [10.125, 8.873, 7.181], [8.218, 2.599, 6.412], [4.605, 0.481, 3.289], [5.113, 3.552, 3.703], [6.806, 9.134, 1.457]], "O": [[5.512, 9.453, 2.943], [9.261, 0.892, 10.267], [10.541, 8.629, 5.34], [3.598, 10.162, 8.724], [1.199, 1.715, 0.917], [4.289, 2.151, 7.526], [5.89, 1.851, 3.354], [3.643, 2.361, 4.539], [8.33, 10.506, 4.273], [3.418, 7.253, 1.79], [4.872, 4.832, 9.609], [4.111, 5.665, 7.123], [3.248, 7.525, 9.414], [6.048, 6.209, 1.069], [4.502, 0.08, 5.151], [4.993, 6.955, 4.193], [8.202, 8.227, 0.4], [1.43, 6.568, 3.296], [8.895, 5.463, 2.123], [1.372, 6.257, 6.237], [9.324, 10.48, 7.0], [8.774, 2.778, 3.12], [2.366, 9.434, 3.627], [5.32, 9.269, 0.229], [1.024, 1.459, 8.736], [8.694, 7.746, 7.802], [3.18, 8.322, 6.318], [10.338, 6.7, 0.191], [9.634, 5.199, 7.823], [1.476, 3.287, 6.81], [6.671, 3.73, 8.043], [5.905, 7.391, 8.772], [3.539, 2.44, 9.852], [7.851, 5.634, 9.798], [1.871, 0.45, 6.57], [7.531, 7.985, 2.845], [0.838, 8.559, 8.366], [6.64, 9.694, 7.824], [7.39, 3.301, 0.175], [1.882, 4.403, 1.17], [0.361, 0.586, 3.257], [1.143, 3.564, 3.813], [3.11, 5.045, 4.661], [9.874, 2.037, 5.558], [6.94, 8.635, 5.657], [10.433, 8.415, 2.615], [6.87, 6.287, 6.597], [6.078, 1.283, 9.606], [9.278, 6.174, 4.733], [2.063, 9.264, 1.059], [9.078, 2.501, 7.996], [6.865, 1.418, 6.036], [7.368, 0.381, 1.581], [3.401, 1.216, 2.071], [4.066, 4.415, 2.403], [6.624, 4.574, 3.046], [8.13, 4.175, 5.554], [5.512, 3.664, 5.497], [1.752, 5.168, 9.003], [10.117, 3.664, 10.131]]}}, "structure_relaxed_by_dft": {"cubic_cell_side_angstrom": 10.508, "positions_angstrom": {"Al": [[6.777, 7.932, 7.332], [1.836, 8.108, 2.474], [0.103, 1.979, 10.166], [6.244, 8.178, 4.061], [6.079, 6.153, 9.781]], "Ga": [[2.357, 3.423, 5.219], [2.752, 9.875, 5.374], [3.443, 5.706, 8.819], [2.843, 1.337, 8.396], [0.169, 1.439, 7.078], [5.294, 2.873, 9.084], [9.921, 9.663, 3.866], [4.962, 1.771, 5.865], [3.435, 6.535, 5.569], [8.936, 7.206, 9.513], [1.784, 0.34, 1.977], [7.589, 1.267, 3.178], [5.748, 4.778, 6.796], [0.612, 5.116, 10.479], [9.076, 7.328, 1.805], [7.64, 1.39, 0.075], [7.311, 4.776, 1.239], [3.641, 8.41, 0.427], [8.284, 4.654, 3.758], [2.935, 2.82, 1.041], [0.831, 4.862, 7.356], [4.809, 6.061, 2.466], [10.336, 2.289, 3.779], [8.457, 3.921, 9.033], [5.463, 10.043, 9.084], [2.139, 4.922, 2.899], [8.545, 5.815, 6.411], [2.566, 8.644, 8.082], [7.602, 10.265, 6.161], [0.373, 6.869, 4.797], [10.105, 8.876, 7.155], [8.173, 2.601, 6.4], [4.577, 0.41, 3.304], [5.042, 3.469, 3.679], [6.774, 9.079, 1.466]], "O": [[5.493, 9.36, 2.951], [9.312, 0.907, 10.331], [0.037, 8.63, 5.323], [3.59, 10.104, 8.725], [1.276, 1.85, 0.97], [4.289, 2.151, 7.537], [5.852, 1.803, 3.347], [3.584, 2.294, 4.535], [8.308, 10.446, 4.253], [3.39, 7.176, 1.823], [4.91, 4.828, 9.5], [4.058, 5.589, 7.061], [3.213, 7.451, 9.396], [5.989, 6.201, 1.034], [4.495, 0.034, 5.179], [4.975, 6.888, 4.192], [8.146, 8.217, 0.367], [1.385, 6.578, 3.293], [8.839, 5.444, 2.102], [1.387, 6.165, 6.157], [9.301, 10.475, 6.994], [8.686, 2.803, 3.085], [2.374, 9.4, 3.62], [5.295, 9.209, 0.258], [1.053, 1.503, 8.757], [8.651, 7.713, 7.716], [3.158, 8.259, 6.309], [10.286, 6.723, 0.195], [9.576, 5.192, 7.805], [1.445, 3.243, 6.76], [6.706, 3.663, 7.974], [5.846, 7.458, 8.732], [3.602, 2.456, 9.89], [7.799, 5.638, 9.748], [1.835, 0.401, 6.598], [7.515, 7.902, 2.832], [0.807, 8.442, 8.365], [6.64, 9.678, 7.761], [7.291, 3.277, 0.144], [1.873, 4.502, 1.132], [0.383, 0.62, 3.225], [1.096, 3.603, 3.786], [3.161, 5.005, 4.535], [9.821, 2.041, 5.513], [6.934, 8.579, 5.614], [10.401, 8.421, 2.572], [6.787, 6.261, 6.61], [6.109, 1.221, 9.558], [9.19, 6.206, 4.709], [2.066, 9.235, 1.048], [9.092, 2.49, 7.967], [6.84, 1.411, 5.977], [7.353, 0.356, 1.589], [3.451, 1.178, 2.057], [4.008, 4.204, 2.271], [6.501, 4.608, 3.015], [8.072, 4.191, 5.539], [5.469, 3.615, 5.463], [1.723, 5.107, 8.949], [10.032, 3.683, 10.139]]}}, "run_times": ["melt and quench on the learned potential PET-MAD-S 1.6 (with VASP's single points, to correct its pressure), 6 runs (100 atoms): 1,587 to 5,128 s each on 16 vCPUs (AMD EPYC, Intel Xeon).", "r²SCAN+rVV10 relaxation in VASP, 6 runs (100 atoms): 608 to 2,477 s each on 16 vCPUs (AMD EPYC, Intel Xeon).", "r²SCAN response to a field in VASP, 4 runs (100 atoms): 1,869 to 3,879 s each on 16 vCPUs (AMD EPYC, Intel Xeon).", "r²SCAN+rVV10 force constants in VASP, 4 runs (100 atoms): 1,196 to 1,874 s each on 16 vCPUs (AMD EPYC, Intel Xeon).", "r²SCAN+rVV10 elastic constants in VASP, 6 runs (100 atoms): 1,347 to 2,829 s each on 16 vCPUs (AMD EPYC, Intel Xeon).", "HSE06 levels in VASP, 4 runs (100 atoms): 310 to 574 s each on 16 vCPUs (AMD EPYC, Intel Xeon).", "r²SCAN optical spectrum in VASP, 4 runs (100 atoms): 1,538 to 4,141 s each on 16 vCPUs (AMD EPYC, Intel Xeon)."]}